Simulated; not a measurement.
{"formula": "Mg3MnO2(BO3)2", "space_group": "C2/m", "property": "surface energy and band edges", "of": {"face": "(1 1 1)", "termination": "O, with half a plane of Mg2B2 at 0.65 Å, O at 0.89 Å, O at 0.97 Å, O at 1.14 Å and MgMn at 1.94 Å beneath it as cut"}, "method": {"name": "r²SCAN+U (U = 1.7 eV on Mn) on a slab, with HSE06 for the band edges that are marked so", "program": "dft", "known_error": "Magnets with a gap are untested, and on ten faces of other crystals ionisation energies were on average 0.8 eV too low in r²SCAN and 0.4 eV off in HSE06, and up to 1.7 and 1.1 too low. No slab in those tests had a U."}, "notes": ["The slab was started in the crystal's magnetic order, and no other was tried at the face.", "The band edges are the crystal's own, and leave out the face's states in the gap.", "The moments are sizes, for each element's outermost atoms, however deep those lie. Each is within a sphere whose radius is about 0.4 of its atom's shortest bond, so a change in that bond at the face changes the value by that alone.", "The cut isn't flat, but goes round some atoms.", "The cut breaks 15.7 Mg–O (2.00 to 2.11 Å) and 3.9 Mn–O (1.94 Å) bonds per nm², for the two new faces together.", "With a U, the d or f electrons at a face may have several states, and no other was sought.", "The slab is bare and stoichiometric. A learned potential (PET-OMat) chose its cut and starting positions, from which r²SCAN+U relaxed it, with its middle held. A reconstruction may have been missed.", "The remaining notes are on the crystal's structure and ground state.", "In our tests on oxides, the gap in r²SCAN with a U missed measured ones by 0.5 eV on average, and was about as often too wide as too narrow.", "r²SCAN+U can choose the wrong magnetic order, or give one to a crystal that really has none."], "caution": "The crystal's structure or ground state is in some doubt; see the notes after the results.", "values": {"surface_energy_J_per_m2": 1.24, "ionisation_energy_eV": 6.98, "electron_affinity_eV": 5.23, "ionisation_energy_hse06_eV": 7.75, "electron_affinity_hse06_eV": 4.98, "gap_at_face_eV": 1.0, "filled_surface_states_above_valence_top_eV": 0.54, "empty_surface_states_below_conduction_bottom_eV": 0.21, "tensile_surface_stress_averaged_over_directions_N_per_m": 0.5, "outer_atoms_move_out_from_slab_middle_A": {"O": -0.13}, "moment_within_spheres_of_topmost_atoms_μB": {"Mn": 2.62}, "their_moment_within_spheres_in_the_crystal_μB": {"Mn": 2.78}}, "structure": {"cell": {"a": 16.804, "b": 3.001, "c": 5.189, "beta": 90.85}, "sites": [["Mg", "2a", 0, 0, 0], ["Mg", "4i", 0.1839, 0, 0.3351], ["Mn", "2d", 0, 0.5, 0.5], ["B", "4i", 0.352, 0, 0.1626], ["O", "4i", 0.0567, 0, 0.3537], ["O", "4i", 0.3088, 0, 0.3815], ["O", "4i", 0.3244, 0, 0.92], ["O", "4i", 0.4376, 0, 0.1851]], "relaxed_in": "r²SCAN+U (U = 1.7 eV on Mn)", "starting_structure": "a guess, made by putting other elements into another crystal's structure, and relaxing or resizing it with learned potentials", "slab": {"atoms": 84, "thickness_A": 15.4, "surface_cell": {"a": 5.99, "b": 8.54, "gamma": 85.7}}}, "ground_state": {"method": "r²SCAN+U", "program": "dft", "energy_above_hull_meV_per_atom": 0, "magnetic_order": "ferromagnetic", "kind_of_order_is_decided_in_this_method": false}, "notes_on_the_results": {"notes": ["The remaining notes are on the crystal's structure and ground state.", "The magnetic order is undecided, since the lowest states are too close to rank with confidence.", "The gap depends on the order: in r²SCAN+U and on the same k-points, another state, with opposed spins and no net moment, has a gap that is 0.05 eV wider."]}, "run_times": {"this_property": ["The learned potential PET-OMat, first guess at the structure, which DFT may not use (14 atoms): 10 s on 4 vCPUs (AMD EPYC).", "The learned potential PET-OMat, screening and relaxations of candidate slabs, 4 runs: from 84 s (at most 96 atoms, 1 face) to 4.8 min (at most 96 atoms, 13 faces) on 16 vCPUs, summing to 12 min.", "r²SCAN+U relaxation in a fixed cell, 6 runs (spin-polarised, cell with vacuum): from 13 s (28 atoms, 24 k-points, 4 steps) to 89 s (84 atoms, 12 k-points, 4 steps) on 16 vCPUs (AMD EPYC), summing to 4.4 min.", "r²SCAN+U single point, 10 runs (spin-polarised): from 12 s (14 atoms, 280 k-points) to 2.4 min (84 atoms, 20 k-points, cell with vacuum) on 16 vCPUs (AMD EPYC), summing to 6.9 min.", "r²SCAN+U single point, 3 runs (spin-polarised): from 11 s (14 atoms, 84 k-points) to 21 s (28 atoms, 12 k-points, cell with vacuum) on 4 vCPUs (AMD EPYC), summing to 52 s.", "r²SCAN+U single point with band energies, 3 runs (spin-polarised, cell with vacuum): from 38 s (42 atoms, 28 k-points, bands at 37 k-points) to 3.4 min (84 atoms, 20 k-points, bands at 29 k-points) on 16 vCPUs (AMD EPYC), summing to 6.4 min.", "r²SCAN+U single point with band energies (14 atoms, 64 k-points, bands at 1 k-point, spin-polarised): 12 s on 4 vCPUs (AMD EPYC).", "HSE06 single point with band energies (14 atoms, 64 k-points, bands at 5 k-points, spin-polarised): 32 s on 16 vCPUs (AMD EPYC).", "HSE06 single point, 3 runs (spin-polarised, cell with vacuum): from 54 s (28 atoms, 12 k-points) to 2.6 min (56 atoms, 6 k-points) on 16 vCPUs (AMD EPYC), summing to 6.1 min.", "Together these used 9.7 vCPU-hours.", "These runs were for 3 cuts of its faces together."]}}